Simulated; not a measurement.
{"formula": "Sc4ZrRu", "space_group": "P4/mmm", "property": "optical response and colour of a metal", "method": {"name": "r²SCAN", "program": "dft", "known_error": "In our tests on 21 metals, its reflectance near 633 nm missed the measured one by 4 percentage points in the median, but by 19 to 28 in copper, TiN and AuAl₂, and in an earlier test by 38 in VN."}, "notes": ["The spectrum is that of independent particles, without local fields or spin–orbit coupling. The free electrons' damping isn't calculated, but taken as 0.1 eV. The transitions between bands are smeared by 0.1 eV, and their lifetimes, which would smooth peaks and dips, are left out.", "A reflectance is a flat surface's at normal incidence, and the colour is that of its mirror reflection in daylight. They and ε are means over polarisations. The film is free-standing and has that mean ε, and the sunlight is AM1.5G. The sphere is far smaller than the wavelength, and a value for a range is a mean over photon energy. The dip is the lowest clear local minimum from 390 to 750 nm, and its place is only rough.", "The lowest plasmon is taken as the first energy at which ε₁ rises through zero with an ε₂ under 2, or under 5 if that zero is sharp. The strongest peak of energy loss can lie far higher. Over 8 eV ε₁ often grazes zero, so the plasmon can be many eV wide, and another zero could have counted. Its energy hasn't been tested against measurement."], "structure": {"cell": {"a": 3.244, "c": 12.6}, "sites": [["Sc", "2g", 0, 0, 0.3799], ["Sc", "2h", 0.5, 0.5, 0.1739], ["Zr", "1a", 0, 0, 0], ["Ru", "1d", 0.5, 0.5, 0.5]], "relaxed_in": "r²SCAN", "starting_structure": "a calculated one from the Alexandria database"}, "values": {"unscreened_plasma_energy_of_free_electrons_eV": 2.93, "least_unscreened_plasma_energy_over_polarisations_eV": 2.35, "polarisation_of_plasmon_and_onset": "across c", "lowest_plasmon_eV": 13.17, "interband_onset_eV": null, "reflectance_percent": {"450 nm": 48, "550 nm": 45, "633 nm": 50, "650 nm": 52}, "permittivity_at_633_nm": {"ε1": -2.0, "ε2": 13}, "dip_in_reflectance": {"wavelength_nm": 510, "reflectance_percent": 43}, "interband_ε2": {"0.5 eV": 75, "0.75 eV": 46, "1 eV": 36, "1.25 eV": 32, "1.5 eV": 23, "2 eV": 13, "3 eV": 13, "5 eV": 6.7}, "plasmonic_quality_−ε1/ε2_at_633_nm": 0.15, "colour_CIELAB": {"L*": 73, "a*": 4, "b*": -2, "C*": 5}, "sunlight_absorbed_by_an_opaque_piece_percent": 44, "daylight_through_a_10_nm_film_percent": 33, "width_of_hyperbolic_range_eV": 0.0, "absorption_of_a_small_sphere_in_water_um2_per_um3": {"400 to 700 nm": 18, "700 to 1350 nm": 5.5}, "mean_interband_ε2_from_800_to_2500_nm": 40}, "ground_state": {"method": "r²SCAN", "program": "dft", "energy_above_hull_meV_per_atom": 41, "magnetic_order": "none"}, "notes_on_the_results": {"notes": ["The free electrons' plasma energy is 2.93 eV (3.2 across c and 2.3 along c). The plasmon is given for light polarised across c, where the crystal conducts best. That polarisation's ε₁ first rises through zero at 0.85 eV, but with an ε₂ of 32 that is too damped to count as a plasmon. The lowest zero that is sharp, or has little loss, is the plasmon at 13.17 eV.", "Up to 8 eV, the mean ε₂ of the transitions between bands has a local peak of 4.2 at 6.8 eV. For light polarised across c, the ε₂ of the transitions between bands is already over 1 at 0.3 eV, the lowest energy that is looked at, so no onset is given. A clear window, in which it stays under 1 just above the plasmon, is looked for only where the plasmon lies under 5 eV.", "At 633 nm, depending on the polarisation, it reflects 52% across c and 45% along c, a contrast of 7 points.", "The absorption of a small sphere of it in water has no strong, clear peak between 0.5 and 5 eV, but rises to 72 μm² per μm³ by 5 eV. The sphere's plasmon needs ε₁ near −3.5 and a small ε₂.", "From 3.29 eV to 4.07 eV, ε₁ is negative for one polarisation and positive for another, and that is the widest of several such stretches. But to count as hyperbolic it has to be larger in size than ε₂ in both, and no such range is 0.05 eV wide. Within that stretch it comes nearest at 3.52 eV, where ε is −1.7 + 12i across c and 1.7 + 12i along c."]}, "run_times": {"this_property": ["r²SCAN single point with independent-particle optics (6 atoms, 484 k-points, 242-point k-mesh for the optics, 105 bands, k·p interpolation between the k-points): 70 s on 4 vCPUs (AMD EPYC)."]}}